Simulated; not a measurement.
{"formula": "Ho4IrIn", "space_group": "F-43m", "property": "Mössbauer parameters", "of": {"nucleus": "193Ir"}, "method": {"name": "r²SCAN", "program": "our DFT code", "known_error": "These runs use's own PAW data, which differ from the ground state's."}, "notes": ["Spin–orbit coupling is left out, which can move the gradients at and beside Ir and In. In our tests it moved some heavy elements' by next to nothing, and Bi's in Bi₂Se₃ by over half.", "The remaining notes are on the crystal's structure and ground state.", "Ho is calculated as trivalent, with its 4f electrons held in the core, so their moment and levels are left out. Its PAW file is pslibrary's, regenerated with an added f projector that was set by agreement with VASP.", "The ground state's values with spin–orbit coupling are our DFT code's without it, plus the changes that VASP finds in r²SCAN, since our DFT code can't add it with our PAW files that hold 4f electrons in the core."], "values": {"sites": {"Ir": {"isomer_shift_mm_per_s": 2.62, "quadrupole_splitting_mm_per_s": 4.42, "Vzz_1e21_V_per_m2": 28.7, "asymmetry": 0, "Vzz_axis": "along ⟨111⟩"}}}, "structure": {"cell": {"a": 13.529}, "sites": [["Ho", "16e", 0.0987, 0.0987, 0.0987], ["Ho", "24f", 0.3096, 0, 0], ["Ho", "24g", 0.5588, 0.25, 0.25], ["Ir", "16e", 0.891, 0.891, 0.891], ["In", "16e", 0.333, 0.333, 0.333]], "relaxed_in": "r²SCAN", "starting_structure": "a calculated one from the Materials Project"}, "ground_state": {"method": "r²SCAN", "program": "our DFT code", "energy_above_hull_meV_per_atom": null, "magnetic_order_without_4f_moments": "none"}, "notes_on_the_results": {"notes": ["The parameters are for atoms at rest. Velocities are for the γ ray of 73 keV. The splitting has the sign of eQVzz, for the ground level's tabulated quadrupole moment Q of +751 mb (Stone, IAEA, INDC(NDS)-0833, 2021).", "By Löwdin's projections in our DFT code, Ir's d orbitals hold 8.13 electrons, and dxy + dx²−y² − (dxz + dyz)/2 − dz² is −0.05, with z along the axis of Vzz. These counts move charge from anions to cations, so they compare only between sites with like neighbours, and to about 0.03 electron. A positive imbalance makes Vzz more positive, but uneven p orbitals, which aren't counted, often outweigh it.", "The isomer shift is against Ir metal, from the density at the nucleus by a straight line that is fitted to the measured shifts of 7 sites. So few sites make the known error itself unsure, and five of them are complex ions, which we calculated in salts of our own choice. Any hyperfine field from the 4f moments of Ho is left out.", "The remaining notes are on the crystal's structure and ground state.", "We don't give the energy above the hull, which is in doubt."]}, "run_times": {"this_property": ["Our DFT code, r²SCAN single point with electric field gradients (24 atoms, 7×7×7 k-mesh): 2.3 min on 4 vCPUs (Intel Xeon).", "Our DFT code, r²SCAN single point with electric field gradients on a coarser k-mesh as a check (24 atoms, 6×6×6 k-mesh): 57 s on 4 vCPUs (Intel Xeon).", "Our DFT code, r²SCAN single point (24 atoms, 6×6×6 k-mesh): 33 s on 16 vCPUs (AMD EPYC).", "Together these used 22 vCPU-minutes."]}}